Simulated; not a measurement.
{"formula": "BaMgO2", "space_group": "P4/nmm", "property": "point defect", "of": {"defect": "Cl on O's site", "site": ["O", "2c", 0.25, 0.25, 0.6609]}, "method": {"name": "HSE06 supercell at one k-point, with the atoms held where r²SCAN left them after a search in PBEsol, and corrected for its size", "program": "VASP 6.6.1, with our DFT code for the band gap and the permittivities, and pydefect 0.10.1 for the correction"}, "notes": ["Only the nearest neighbours are listed, so longer bonds may be left out.", "The remaining notes are on the crystal's structure and ground state.", "The gap in r²SCAN is typically 20 to 30% too narrow, by our tests."], "caution": "Some of these results are doubtful; see the notes after them.", "values": {"host_band_gap_eV": 4.19, "stable_charges": [1, 0], "transition_levels": [{"charges": "+1/0", "above_valence_band_eV": 4.17, "below_conduction_band_eV": 0.02, "kind": "shallow donor"}]}, "structure": {"origin_choice": 2, "cell": {"a": 3.935, "c": 7.799}, "sites": [["Ba", "2c", 0.25, 0.25, 0.3227], ["Mg", "2c", 0.25, 0.25, 0.921], ["O", "2a", 0.75, 0.25, 0], ["O", "2c", 0.25, 0.25, 0.6609]], "relaxed_in": "r²SCAN", "starting_structure": "a calculated one from the Alexandria database"}, "ground_state": {"method": "r²SCAN", "program": "our DFT code", "energy_above_hull_meV_per_atom": 35, "magnetic_order": "none"}, "notes_on_the_results": {"notes": ["Charges from +1 to −1 were calculated, in a supercell of 64 atoms whose images lie 11.1 Å apart. There, at one mean-value k-point, away from Γ, VASP relaxed ten defect structures with PBEsol, and then, with r²SCAN, the best at each charge that the defect held. A relaxation stops, often at its first step in the second functional, once it is predicted to gain under 4 meV more in the first or 8 meV in the second, and that gain is counted. One that runs out of steps may have up to 50 meV left. The size correction (after Kumagai and Oba) uses a static permittivity of 19.3 to 19.4 by axis. Of two sites it is on the one that is lowest at a charge of +1, by 1.20 eV in PBEsol. Its other charges were started only there, and on another site its levels may differ.", "VASP then ran HSE06 on two of the defect's structures and on the perfect cell, with the atoms held. Those are the states that were stable in r²SCAN or might become so, and the hybrid hasn't tested any other charge. The valence-band top is the perfect cell's highest level, moved by r²SCAN's step from its k-point to the true top, and the gap of 4.2 eV is HSE06's by our DFT code.", "As the Fermi level rises through the gap, the defect's charge goes from +1 to 0. (+1/0) is shallow: no deeper state of its electron was found, and a hydrogen-like model with a calculated band mass of 0.49 free-electron masses binds it by roughly 0.018 eV. No negative state was found to be stable in the gap.", "Counting from the valence-band top, the study from r²SCAN's energies, in the same gap, has (+1/0) shallow, about 0.018 eV from the conduction-band bottom by a hydrogen-like model.", "At a charge of +1, it has 1 Mg at 2.39 Å and 5 Ba at 2.88 to 3.00 Å, where O had 1 Mg at 2.03 Å and 5 Ba at 2.64 to 2.79 Å.", "In HSE06 some of the charge is in a band at a charge of 0, so that state is left out.", "At a charge of −1 the extra electrons spread widely from each of the search's usual starting structures that settled in PBEsol, whose conduction band lies too low. So three distorted starting structures were relaxed again at a k-point where that band lies 0.69 eV higher. None gave a settled structure with those electrons localised in the gap. A DX centre isn't ruled out.", "These further numbers aren't settled. A state at a charge of 0 isn't counted, since some of the charge is in a band. If it is counted, then by HSE06's own states, at +1 and 0, (+1/0) lies 0.29 eV inside the conduction band. The energy of so spread an electron depends on the cell. At its one k-point, the perfect crystal's lowest empty level lies 0.61 eV above the conduction-band bottom, and the electron gains up to 0.14 eV by exchange with itself.", "A shallow level's depth isn't the hybrid's own, since the model takes its mass and permittivity from the study in r²SCAN. HSE06 often makes so wide a gap too narrow, by a few tenths of an eV or, in the widest, by over 2 eV, so levels may lie further from one edge or both than is given, and one just inside the true gap may be missed."], "on_the_method": {"known_error": "Twenty donors' levels were 0.13 eV from measured ones on average, but the eight deeper than 0.1 eV were 0.3 off and the worst 1.2."}}, "run_times": {"this_property": ["Our DFT code, r²SCAN single point (8 atoms, 64 k-points): 3 s on 4 vCPUs (AMD EPYC).", "Our DFT code, HSE06 single point with band energies (8 atoms, 75 k-points, bands at 3 k-points): 34 s on 16 vCPUs (Intel Xeon).", "Our DFT code, r²SCAN single point with band energies (8 atoms, 144 k-points, bands at 4 k-points): 4 s on 4 vCPUs (AMD EPYC).", "Our DFT code, r²SCAN DFPT Γ-point phonons, permittivity and Born charges with their ground state (8 atoms, 64 k-points, further k-points of its own for the field's response): 36 s on 4 vCPUs (AMD EPYC).", "pydefect, finite-size charge corrections, 11 runs: 1 to 3 s each on 4 vCPUs, summing to 23 s.", "Its runs, timed or not, include those on the perfect crystal, and the semilocal search for the defect's structures."]}}